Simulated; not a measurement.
{"formula": "ScZrN2", "space_group": "P4/mmm", "property": "surface energy and work function", "of": {"face": "(0 0 1)", "terminations": ["ScN, with ZrN at 2.27 Å beneath it as cut", "ZrN, with ScN at 2.27 Å beneath it as cut"]}, "method": {"name": "r²SCAN on a slab", "program": "dft", "known_error": "In our r²SCAN tests, work functions were 0.2 eV too low on average and up to 0.7 (37 faces of 16 crystals), and five elements' mean surface energies within 21% of measurement; compounds' are untested."}, "notes": ["The surface stress is rough: in our test on one face of a metal, it went from 0.8 to 1.9 N/m with the mesh and the thickness.", "The cut breaks 38.8 Sc–Zr (3.21 Å), 9.7 Sc–N (2.27 Å) and 9.7 Zr–N (2.27 Å) bonds per nm², for the two new faces together.", "The slab's two sides differ, so its energy and stress are their means, and any pair of numbers is in the order of the terminations.", "The slab is bare and stoichiometric. A learned potential (PET-OMat) chose its cut and starting positions, from which r²SCAN relaxed it, with its middle held. A reconstruction may have been missed, and no other thickness was tried."], "values": {"mean_surface_energy_J_per_m2": 1.56, "work_function_eV": [2.19, 1.84], "mean_tensile_surface_stress_averaged_over_directions_N_per_m": 3.4, "outer_atoms_move_out_from_slab_middle_A": [{"Sc": -0.04, "N": -0.02}, {"Zr": -0.12, "N": 0.02}]}, "structure": {"cell": {"a": 3.213, "c": 4.532}, "sites": [["Sc", "1a", 0, 0, 0], ["Zr", "1d", 0.5, 0.5, 0.5], ["N", "1b", 0, 0, 0.5], ["N", "1c", 0.5, 0.5, 0]], "relaxed_in": "r²SCAN", "starting_structure": "a calculated one, made by putting other elements into a structure from the Materials Project or the Crystallography Open Database and relaxing it with the learned potential PET-OMat", "slab": {"atoms": 12, "thickness_A": 13.6, "surface_cell": {"a": 3.21, "b": 3.21, "gamma": 90.0}}}, "ground_state": {"method": "r²SCAN", "program": "dft", "energy_above_hull_meV_per_atom": 0, "magnetic_order": "none"}, "run_times": {"this_property": ["The learned potential PET-OMat, first guess at the structure, which DFT may not use (4 atoms): 7 s on 4 vCPUs (Intel Xeon).", "The learned potential PET-OMat, screening and relaxations of candidate slabs, 3 runs (at most 112 atoms): from 20 s (1 face) to 94 s (13 faces) on 16 vCPUs (Intel Xeon), summing to 2.3 min.", "r²SCAN relaxation in a fixed cell (28 atoms, 64 k-points, cell with vacuum, 6 steps): 4 s on one H100 GPU.", "r²SCAN relaxation in a fixed cell (12 atoms, 144 k-points, cell with vacuum, 5 steps): 33 s on 4 vCPUs (Intel Xeon Platinum 8488C).", "r²SCAN single point, 5 runs: from 7 s (4 atoms, 4,335 k-points) to 66 s (28 atoms, 144 k-points, cell with vacuum) on 4 vCPUs (Intel Xeon), summing to 2.3 min.", "r²SCAN relaxation in a fixed cell (40 atoms, 48 k-points, cell with vacuum, 6 steps): 39 s on 16 vCPUs (Intel Xeon).", "r²SCAN single point (40 atoms, 108 k-points, cell with vacuum): 56 s on 16 vCPUs (Intel Xeon).", "Together these used 74 vCPU-minutes and 4 s of an H100.", "These runs were for 3 cuts of its faces together."]}}